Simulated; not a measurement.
{"formula": "BaZn2F6", "space_group": "P-31m", "property": "surface energy and band edges", "of": {"face": "(1 0 -1 0)", "termination": "2 F, with Zn at 0.22 Å beneath it as cut"}, "method": {"name": "r²SCAN on a slab, with HSE06 for the band edges that are marked so", "program": "dft", "known_error": "In our tests on ten faces, ionisation energies were on average 0.4 eV off in HSE06 and 0.8 in r²SCAN, and up to 1.1 and 1.7 too low (MgO), and seven faces' affinities 0.3 and 0.4 eV off on average, and up to 0.9 and 1.2; the surface energy is untested."}, "notes": ["The cut breaks 13.4 Zn–F (2.03 Å) bonds per nm², for the two new faces together.", "The slab is bare and stoichiometric. A learned potential (PET-OMat) chose its cut and starting positions, from which r²SCAN relaxed it, with its middle held. A reconstruction may have been missed.", "The remaining notes are on the crystal's structure and ground state.", "The gap of a halide in r²SCAN is typically 25 to 35% too narrow, by our tests."], "values": {"surface_energy_J_per_m2": 0.64, "ionisation_energy_eV": 8.03, "electron_affinity_eV": 2.66, "ionisation_energy_hse06_eV": 9.35, "electron_affinity_hse06_eV": 2.23, "gap_at_face_eV": 5.37, "tensile_surface_stress_averaged_over_directions_N_per_m": 0.2, "outer_atoms_move_out_from_slab_middle_A": {"F": 0.03}}, "structure": {"cell": {"a": 5.37, "c": 5.565}, "sites": [["Ba", "1a", 0, 0, 0], ["Zn", "2d", "1/3", "2/3", 0.5], ["F", "6k", 0.3799, 0, 0.2948]], "relaxed_in": "r²SCAN", "starting_structure": "a calculated one from the Alexandria database", "slab": {"atoms": 45, "thickness_A": 23.3, "surface_cell": {"a": 5.37, "b": 5.56, "gamma": 90.0}}}, "ground_state": {"method": "r²SCAN", "program": "dft", "energy_above_hull_meV_per_atom": 24, "magnetic_order": "none"}, "notes_on_the_results": {"notes": ["Another cut of this face gives 0.6 J/m²."]}, "run_times": {"this_property": ["The learned potential PET-OMat, first guess at the structure, which DFT may not use (9 atoms): 8 s on 4 vCPUs (AMD EPYC).", "The learned potential PET-OMat, screening and relaxations of candidate slabs, 3 runs (at most 128 atoms): from 75 s (1 face) to 15 min (13 faces) on 16 vCPUs (AMD EPYC), summing to 18 min.", "r²SCAN relaxation in a fixed cell, 8 runs (cell with vacuum): from 12 s (45 atoms, 9 k-points, 4 steps) to 48 s (90 atoms, 6 k-points, 6 steps) on 16 vCPUs (AMD EPYC), summing to 3.1 min.", "r²SCAN single point, 8 runs (cell with vacuum): from 9 s (27 atoms, 12 k-points) to 33 s (90 atoms, 8 k-points) on 16 vCPUs (AMD EPYC), summing to 2.2 min.", "r²SCAN single point, 8 runs: from 7 s (9 atoms, 108 k-points) to 25 s (27 atoms, 16 k-points, cell with vacuum) on 4 vCPUs (AMD EPYC), summing to 1.9 min.", "r²SCAN single point with band energies, 4 runs (cell with vacuum): from 34 s (45 atoms, 12 k-points, bands at 29 k-points) to 82 s (90 atoms, 8 k-points, bands at 22 k-points) on 16 vCPUs (AMD EPYC), summing to 3.3 min.", "r²SCAN single point with band energies (9 atoms, 4×4×4 k-mesh, bands at 1 k-point): 4 s on 4 vCPUs (AMD EPYC).", "HSE06 single point with band energies (9 atoms, 4×4×4 k-mesh, bands at 1 k-point): 12 s on 16 vCPUs (AMD EPYC).", "HSE06 single point, 4 runs (cell with vacuum): from 18 s (27 atoms, 9 k-points) to 94 s (54 atoms, 6 k-points) on 16 vCPUs (AMD EPYC), summing to 2.9 min.", "Together these used 8.2 vCPU-hours.", "These runs were for 4 cuts of its faces together."]}}